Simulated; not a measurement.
{"material": "amorphous Ba₀.₅Y₀.₅O₁.₀₇N₀.₁₂ on Si", "family": "amorphous insulators on silicon, germanium and other cubic channels", "design": {"channel": "Si", "host": "Y", "guest": "Ba", "share": 0.5, "nitrogen": 0.1}, "what": "one periodic stack of amorphous Ba₀.₅Y₀.₅O₁.₀₇N₀.₁₂ and Si(001), with two interfaces", "formula": "Ba23Y23N7O63Si88", "method": "A stack is periodic, with two abrupt interfaces on Si(001), and has no native oxide, interlayer, hydrogen or fixed charge. The insulator has just enough extra anions to take the electrons of the faces' cut bonds. The insulator was melted and quenched between the faces by the learned potential PET-MAD, with every mass set to 25 u, under restraints that keep the channel whole, its back bonds free of anions, the anions apart and the film unpolarised. Then r²SCAN relaxed it for up to about eight steps at one k-point, with the channel's inner planes held, and lined up the two sides by the potentials at their atoms. The insulator's edges are medians over 6 cells of the glass alone, which PET-MAD quenched and r²SCAN relaxed. They are from PBE0 with 1/ε∞ of exact exchange, in one snapshot of PET-MAD's zero-point and 300 K vibrations. The channel's edges are HSE06's at r²SCAN's lattice, with the valence edge raised as spin–orbit coupling raises r²SCAN's. The code is our DFT code, but for the channel's lattice and spin–orbit shift and the glass's ε∞, which are VASP's.", "check_against_measurements": {"summary": "This method failed its check, against internal photoemission from one group on 12 channels and photoemission from seven groups on silicon. Between channels, a change in the insulator's conduction edge over the channel's valence edge was 0.68 eV off (root mean square), where 0.5 was allowed and predicting no change gives 0.70. A change of insulator was 0.69 eV off for electrons, against 0.64, and 0.87 for holes, against 0.92. Without silica, both were about twice as far off as predicting no change. Against internal photoemission, the conduction edges of insulators other than silica lay 0.5 eV too low on silicon, on average, and 0.5 eV too high on germanium. Barriers for holes were 0.7 eV too high on average, and Al₂O₃'s and HfO₂'s on silicon 0.9 to 2.3 eV too high. Nine of the alloy channels weren't compared, SiGe among them. The channel's gap, which the barrier for electrons subtracts, is unchecked, as are the density, the permittivity and the bonds.", "properties": {}}, "caveats": ["The potential feels no long-range field, and it sets where the ions near the interface end up, and so the interface's dipole. Melting eight pairs again in r²SCAN moved their mean barriers by up to 0.7 eV, and the standard errors leave that out.", "A stack has a gap if r²SCAN gives it over 0.3 eV at its one k-point. The others are averaged in, and the mean is unsound if they are the majority.", "By our own rule, a cell is partly crystallised if its cations' strongest Bragg peak is over half a perfect crystal's. Glassy ones have 0.15 to 0.4 of it, and some lie between.", "The hybrid's gaps of these glasses can miss those of real films by about 2 eV either way. Silica's is 9.9 eV against a measured 8.9 (Afanas'ev and Stesmans, 2000)."], "against_photoemission": "This very pair wasn't compared. In the check's Y₂O₃ on Si, the insulator's conduction edge over the channel's valence edge is 0.13 eV below the median of 2 series of measurements (whose values span 0.4 eV), and the barrier for holes is 0.14 eV below the median of 2 series of measurements (whose values span 0.8 eV). Nitrogen moves the valence edge, and this design may miss by another amount.", "this_stack": {"electron_barrier_ev": 0.982, "hole_barrier_ev": 1.165, "r2scan_gap_at_one_k_point_ev": 0.753}, "mean_of_all_stacks": {"electron_barrier_ev": 1.004, "hole_barrier_ev": 1.142, "percent_with_a_gap": 70.0}, "partly_crystallised": false, "strongest_bragg_peak_of_the_cations": 0.231, "mean_atom_of_the_channel_faces": {"bonds_to_insulator_anions": 1.938, "bonds_to_insulator_cations": 0.0, "bonds_along_the_face": 0.0, "share_with_under_four_bonds": 0.062}, "largest_force_left_ev_angstrom": 0.101, "quench_ps": 13.8, "structure_from_learned_potential": {"lattice_angstrom": [[10.88, 0.0, 0.0], [0.0, 10.88, 0.0], [0.0, 0.0, 34.247]], "sites_fractional": [["Si", 0.9697, 0.98, 0.3985], ["Si", 0.2659, 0.2716, 0.3928], ["Si", 0.0091, 0.5184, 0.3925], ["Si", 0.2112, 0.7423, 0.4017], ["Si", 0.5153, 0.0252, 0.4006], ["Si", 0.717, 0.2211, 0.4029], ["Si", 0.4846, 0.4735, 0.3998], ["Si", 0.7692, 0.7665, 0.4002], ["Si", 0.1213, 0.3767, 0.3546], ["Si", 0.3787, 0.1256, 0.357], ["Si", 0.1176, 0.8806, 0.3584], ["Si", 0.3743, 0.6328, 0.3641], ["Si", 0.626, 0.3704, 0.3594], ["Si", 0.863, 0.1241, 0.3599], ["Si", 0.6237, 0.878, 0.3615], ["Si", 0.8676, 0.6299, 0.3563], ["Si", 0.994, 0.2454, 0.3184], ["Si", 0.2494, 0.0007, 0.3187], ["Si", 0.9997, 0.7512, 0.3174], ["Si", 0.2543, 0.5061, 0.3188], ["Si", 0.5014, 0.2511, 0.3174], ["Si", 0.7464, 0.9975, 0.3185], ["Si", 0.4998, 0.7514, 0.3209], ["Si", 0.7469, 0.4979, 0.3183], ["Si", 0.125, 0.125, 0.278], ["Si", 0.375, 0.375, 0.278], ["Si", 0.125, 0.625, 0.278], ["Si", 0.375, 0.875, 0.278], ["Si", 0.625, 0.125, 0.278], ["Si", 0.875, 0.375, 0.278], ["Si", 0.625, 0.625, 0.278], ["Si", 0.875, 0.875, 0.278], ["Si", 0.0, 0.0, 0.2383], ["Si", 0.25, 0.25, 0.2383], ["Si", 0.0, 0.5, 0.2383], ["Si", 0.25, 0.75, 0.2383], ["Si", 0.5, 0.0, 0.2383], ["Si", 0.75, 0.25, 0.2383], ["Si", 0.5, 0.5, 0.2383], ["Si", 0.75, 0.75, 0.2383], ["Si", 0.125, 0.375, 0.1986], ["Si", 0.375, 0.125, 0.1986], ["Si", 0.125, 0.875, 0.1986], ["Si", 0.375, 0.625, 0.1986], ["Si", 0.625, 0.375, 0.1986], ["Si", 0.875, 0.125, 0.1986], ["Si", 0.625, 0.875, 0.1986], ["Si", 0.875, 0.625, 0.1986], ["Si", 0.0, 0.25, 0.1588], ["Si", 0.25, 0.0, 0.1588], ["Si", 0.0, 0.75, 0.1588], ["Si", 0.25, 0.5, 0.1588], ["Si", 0.5, 0.25, 0.1588], ["Si", 0.75, 0.0, 0.1588], ["Si", 0.5, 0.75, 0.1588], ["Si", 0.75, 0.5, 0.1588], ["Si", 0.125, 0.125, 0.1191], ["Si", 0.375, 0.375, 0.1191], ["Si", 0.125, 0.625, 0.1191], ["Si", 0.375, 0.875, 0.1191], ["Si", 0.625, 0.125, 0.1191], ["Si", 0.875, 0.375, 0.1191], ["Si", 0.625, 0.625, 0.1191], ["Si", 0.875, 0.875, 0.1191], ["Si", 0.0031, 0.999, 0.0789], ["Si", 0.257, 0.2482, 0.079], ["Si", 0.9979, 0.504, 0.0787], ["Si", 0.2468, 0.753, 0.0766], ["Si", 0.4976, 0.9998, 0.08], ["Si", 0.7513, 0.2533, 0.0783], ["Si", 0.5011, 0.4956, 0.0765], ["Si", 0.7502, 0.7501, 0.0816], ["Si", 0.1296, 0.3763, 0.0412], ["Si", 0.3852, 0.1258, 0.0373], ["Si", 0.1203, 0.8785, 0.0342], ["Si", 0.3796, 0.6308, 0.0364], ["Si", 0.6305, 0.371, 0.034], ["Si", 0.88, 0.1272, 0.0401], ["Si", 0.6283, 0.876, 0.0433], ["Si", 0.8751, 0.6386, 0.0396], ["Si", 0.022, 0.2386, 0.0008], ["Si", 0.2351, 0.0281, 0.9974], ["Si", 0.9563, 0.7891, 0.9938], ["Si", 0.2434, 0.5071, 0.0008], ["Si", 0.5508, 0.1998, 0.9947], ["Si", 0.755, 0.9946, 0.0034], ["Si", 0.5278, 0.7462, 0.999], ["Si", 0.7326, 0.5358, 0.9999], ["O", 0.0197, 0.0399, 0.4391], ["N", 0.7194, 0.4686, 0.5161], ["O", 0.3656, 0.5892, 0.5023], ["O", 0.5436, 0.4952, 0.4432], ["O", 0.3108, 0.0476, 0.7931], ["N", 0.3428, 0.7597, 0.8494], ["Y", 0.493, 0.4471, 0.5173], ["Ba", 0.7206, 0.3159, 0.9205], ["O", 0.6691, 0.7619, 0.8285], ["Ba", 0.724, 0.1237, 0.5034], ["O", 0.4299, 0.7777, 0.5531], ["N", 0.8499, 0.8949, 0.9779], ["Ba", 0.1486, 0.8679, 0.6436], ["O", 0.5005, 0.0608, 0.521], ["N", 0.2114, 0.5152, 0.9541], ["N", 0.6555, 0.0901, 0.9776], ["O", 0.9754, 0.4952, 0.8817], ["Ba", 0.2683, 0.2698, 0.9268], ["O", 0.3614, 0.5646, 0.7673], ["Y", 0.814, 0.9485, 0.6567], ["Y", 0.2067, 0.3334, 0.5462], ["O", 0.8577, 0.8242, 0.7752], ["O", 0.5956, 0.4151, 0.652], ["Ba", 0.4543, 0.8978, 0.6794], ["Y", 0.6673, 0.7829, 0.7601], ["Ba", 0.1536, 0.4682, 0.744], ["O", 0.2407, 0.0412, 0.5107], ["Y", 0.7419, 0.2992, 0.6275], ["O", 0.1017, 0.5077, 0.5544], ["O", 0.0075, 0.6299, 0.698], ["Ba", 0.3636, 0.2316, 0.6416], ["O", 0.2445, 0.3615, 0.6872], ["O", 0.1266, 0.1339, 0.9858], ["Y", 0.5029, 0.0153, 0.9301], ["O", 0.8735, 0.446, 0.6156], ["O", 0.4823, 0.8614, 0.7722], ["O", 0.9704, 0.9448, 0.6977], ["O", 0.1151, 0.6221, 0.404], ["O", 0.0064, 0.7105, 0.9561], ["Y", 0.9935, 0.2227, 0.8278], ["Y", 0.2574, 0.6552, 0.5566], ["Ba", 0.4853, 0.7668, 0.4739], ["O", 0.1406, 0.8116, 0.5438], ["Y", 0.896, 0.4111, 0.5498], ["O", 0.6748, 0.9092, 0.7077], ["Y", 0.3665, 0.9605, 0.5586], ["O", 0.4205, 0.0739, 0.8741], ["Ba", 0.9539, 0.0571, 0.9219], ["O", 0.2661, 0.6672, 0.6205], ["O", 0.9544, 0.9629, 0.6079], ["O", 0.136, 0.1567, 0.8704], ["O", 0.2203, 0.8521, 0.7244], ["O", 0.3471, 0.9937, 0.62], ["Ba", 0.2125, 0.4917, 0.4623], ["Y", 0.8182, 0.935, 0.8291], ["O", 0.9779, 0.301, 0.9597], ["O", 0.9666, 0.4602, 0.4348], ["Y", 0.3786, 0.1295, 0.4755], ["Ba", 0.8257, 0.547, 0.8141], ["O", 0.7222, 0.6949, 0.4388], ["Ba", 0.4996, 0.6055, 0.6137], ["O", 0.1533, 0.2213, 0.593], ["Y", 0.317, 0.2147, 0.8322], ["O", 0.7938, 0.2804, 0.4405], ["O", 0.3587, 0.3139, 0.4997], ["O", 0.4293, 0.9676, 0.435], ["O", 0.7721, 0.1476, 0.6644], ["Ba", 0.1134, 0.4883, 0.639], ["O", 0.9335, 0.8773, 0.8762], ["Y", 0.5021, 0.8913, 0.8416], ["O", 0.8165, 0.2266, 0.5702], ["Y", 0.3082, 0.7527, 0.776], ["O", 0.9812, 0.0493, 0.7985], ["O", 0.8756, 0.8684, 0.4127], ["O", 0.4907, 0.2345, 0.952], ["Y", 0.9985, 0.5059, 0.9419], ["N", 0.6085, 0.1296, 0.4231], ["O", 0.3658, 0.3798, 0.4072], ["Ba", 0.7889, 0.5994, 0.6737], ["O", 0.8235, 0.1614, 0.8657], ["O", 0.9328, 0.9837, 0.5212], ["O", 0.3852, 0.4486, 0.572], ["O", 0.4092, 0.1033, 0.707], ["O", 0.3363, 0.3857, 0.8652], ["Y", 0.7508, 0.4913, 0.4549], ["O", 0.1559, 0.2996, 0.7968], ["Ba", 0.8251, 0.095, 0.739], ["Y", 0.9906, 0.1177, 0.5674], ["Y", 0.1031, 0.9175, 0.491], ["O", 0.751, 0.7782, 0.6269], ["O", 0.4872, 0.8142, 0.959], ["Y", 0.0049, 0.2452, 0.4527], ["O", 0.6745, 0.4145, 0.8553], ["Ba", 0.1772, 0.0985, 0.7355], ["O", 0.4965, 0.2567, 0.7916], ["O", 0.6258, 0.6363, 0.986], ["O", 0.6723, 0.5907, 0.7446], ["O", 0.2063, 0.2316, 0.4347], ["N", 0.023, 0.2791, 0.5137], ["Ba", 0.173, 0.5413, 0.8465], ["O", 0.664, 0.042, 0.7981], ["O", 0.1148, 0.6891, 0.7871], ["O", 0.2925, 0.9934, 0.955], ["O", 0.6296, 0.9271, 0.8917], ["O", 0.8358, 0.3063, 0.7905], ["Ba", 0.8887, 0.7897, 0.565], ["Y", 0.6824, 0.2393, 0.8234], ["Ba", 0.5064, 0.4219, 0.729], ["O", 0.7976, 0.5059, 0.9581], ["Ba", 0.4878, 0.5373, 0.835], ["O", 0.2224, 0.784, 0.447], ["Y", 0.4857, 0.0688, 0.7637], ["Ba", 0.1489, 0.9292, 0.8427], ["Y", 0.0207, 0.7857, 0.7377], ["Ba", 0.7592, 0.7518, 0.9147], ["Ba", 0.2699, 0.7555, 0.9322]]}, "structure_after_r2scan": {"lattice_angstrom": [[10.88, 0.0, 0.0], [0.0, 10.88, 0.0], [0.0, 0.0, 34.247]], "sites_fractional": [["Si", 0.9711, 0.9735, 0.3976], ["Si", 0.2683, 0.269, 0.3925], ["Si", 0.0108, 0.5143, 0.3912], ["Si", 0.2121, 0.7367, 0.4008], ["Si", 0.515, 0.0184, 0.3985], ["Si", 0.7171, 0.2138, 0.4027], ["Si", 0.4857, 0.4697, 0.3991], ["Si", 0.7706, 0.7611, 0.399], ["Si", 0.124, 0.3739, 0.354], ["Si", 0.3789, 0.123, 0.3564], ["Si", 0.1195, 0.8765, 0.3579], ["Si", 0.3754, 0.6298, 0.3642], ["Si", 0.6268, 0.3664, 0.3594], ["Si", 0.8642, 0.1203, 0.3598], ["Si", 0.6252, 0.8731, 0.3607], ["Si", 0.8688, 0.6259, 0.3553], ["Si", 0.9937, 0.2441, 0.3184], ["Si", 0.2487, 0.9997, 0.3181], ["Si", 0.9995, 0.7497, 0.3169], ["Si", 0.2549, 0.5053, 0.3186], ["Si", 0.5006, 0.2495, 0.317], ["Si", 0.7466, 0.9956, 0.3181], ["Si", 0.4992, 0.7495, 0.3202], ["Si", 0.7456, 0.4955, 0.3179], ["Si", 0.125, 0.125, 0.278], ["Si", 0.375, 0.375, 0.278], ["Si", 0.125, 0.625, 0.278], ["Si", 0.375, 0.875, 0.278], ["Si", 0.625, 0.125, 0.278], ["Si", 0.875, 0.375, 0.278], ["Si", 0.625, 0.625, 0.278], ["Si", 0.875, 0.875, 0.278], ["Si", 0.0, 0.0, 0.2383], ["Si", 0.25, 0.25, 0.2383], ["Si", 0.0, 0.5, 0.2383], ["Si", 0.25, 0.75, 0.2383], ["Si", 0.5, 0.0, 0.2383], ["Si", 0.75, 0.25, 0.2383], ["Si", 0.5, 0.5, 0.2383], ["Si", 0.75, 0.75, 0.2383], ["Si", 0.125, 0.375, 0.1986], ["Si", 0.375, 0.125, 0.1986], ["Si", 0.125, 0.875, 0.1986], ["Si", 0.375, 0.625, 0.1986], ["Si", 0.625, 0.375, 0.1986], ["Si", 0.875, 0.125, 0.1986], ["Si", 0.625, 0.875, 0.1986], ["Si", 0.875, 0.625, 0.1986], ["Si", 0.0, 0.25, 0.1588], ["Si", 0.25, 0.0, 0.1588], ["Si", 0.0, 0.75, 0.1588], ["Si", 0.25, 0.5, 0.1588], ["Si", 0.5, 0.25, 0.1588], ["Si", 0.75, 0.0, 0.1588], ["Si", 0.5, 0.75, 0.1588], ["Si", 0.75, 0.5, 0.1588], ["Si", 0.125, 0.125, 0.1191], ["Si", 0.375, 0.375, 0.1191], ["Si", 0.125, 0.625, 0.1191], ["Si", 0.375, 0.875, 0.1191], ["Si", 0.625, 0.125, 0.1191], ["Si", 0.875, 0.375, 0.1191], ["Si", 0.625, 0.625, 0.1191], ["Si", 0.875, 0.875, 0.1191], ["Si", 0.0026, 0.0, 0.079], ["Si", 0.2572, 0.2469, 0.079], ["Si", 0.9967, 0.5051, 0.0789], ["Si", 0.2461, 0.7534, 0.0772], ["Si", 0.4977, 0.9995, 0.0798], ["Si", 0.7512, 0.2538, 0.0782], ["Si", 0.5016, 0.4946, 0.0769], ["Si", 0.7501, 0.7496, 0.0817], ["Si", 0.1265, 0.3751, 0.0422], ["Si", 0.3851, 0.1248, 0.0365], ["Si", 0.1199, 0.8784, 0.0347], ["Si", 0.3803, 0.6316, 0.0382], ["Si", 0.6294, 0.3706, 0.0335], ["Si", 0.8784, 0.1267, 0.0403], ["Si", 0.6297, 0.8763, 0.0435], ["Si", 0.8745, 0.6385, 0.0393], ["Si", 0.0203, 0.2382, 0.0014], ["Si", 0.233, 0.027, 0.9975], ["Si", 0.9571, 0.7899, 0.9947], ["Si", 0.2435, 0.5062, 0.0028], ["Si", 0.5503, 0.1984, 0.9941], ["Si", 0.7559, 0.9932, 0.0029], ["Si", 0.5259, 0.746, 0.0006], ["Si", 0.7306, 0.5372, 0.9997], ["O", 0.0232, 0.0306, 0.4385], ["N", 0.7295, 0.4545, 0.5137], ["O", 0.3697, 0.5801, 0.4978], ["O", 0.55, 0.4888, 0.4421], ["O", 0.3128, 0.0559, 0.7901], ["N", 0.3621, 0.7497, 0.8453], ["Y", 0.5026, 0.4408, 0.5125], ["Ba", 0.7276, 0.3087, 0.9213], ["O", 0.6953, 0.7619, 0.8288], ["Ba", 0.7322, 0.1018, 0.5026], ["O", 0.4482, 0.754, 0.5536], ["N", 0.8527, 0.8952, 0.9777], ["Ba", 0.1697, 0.8414, 0.643], ["O", 0.5083, 0.0264, 0.5165], ["N", 0.2121, 0.5118, 0.956], ["N", 0.6535, 0.0881, 0.9782], ["O", 0.9831, 0.5043, 0.8836], ["Ba", 0.271, 0.2731, 0.9271], ["O", 0.3909, 0.5567, 0.7627], ["Y", 0.8412, 0.932, 0.654], ["Y", 0.2179, 0.3162, 0.5418], ["O", 0.8793, 0.8201, 0.7728], ["O", 0.6171, 0.401, 0.6529], ["Ba", 0.4755, 0.8857, 0.6799], ["Y", 0.6876, 0.7756, 0.7598], ["Ba", 0.1802, 0.4601, 0.7404], ["O", 0.2468, 0.0408, 0.5104], ["Y", 0.759, 0.282, 0.6265], ["O", 0.1136, 0.4954, 0.5499], ["O", 0.0294, 0.6187, 0.6953], ["Ba", 0.3717, 0.2107, 0.6404], ["O", 0.2256, 0.3094, 0.6859], ["O", 0.1274, 0.1362, 0.9866], ["Y", 0.4985, 0.0091, 0.9306], ["O", 0.89, 0.4271, 0.6138], ["O", 0.5003, 0.8568, 0.7704], ["O", 0.9932, 0.9326, 0.6961], ["O", 0.1129, 0.6195, 0.4049], ["O", 0.0108, 0.7115, 0.9571], ["Y", 0.0059, 0.2182, 0.826], ["Y", 0.2761, 0.6347, 0.5549], ["Ba", 0.4924, 0.7604, 0.4714], ["O", 0.1799, 0.8103, 0.5425], ["Y", 0.9054, 0.3938, 0.5473], ["O", 0.7023, 0.8769, 0.7034], ["Y", 0.3691, 0.9336, 0.5564], ["O", 0.4274, 0.0616, 0.8715], ["Ba", 0.9699, 0.0529, 0.9207], ["O", 0.2807, 0.6411, 0.6195], ["O", 0.9813, 0.9482, 0.6062], ["O", 0.1484, 0.1564, 0.8692], ["O", 0.2413, 0.8387, 0.7222], ["O", 0.3628, 0.9753, 0.6181], ["Ba", 0.2078, 0.485, 0.4623], ["Y", 0.8439, 0.9305, 0.8262], ["O", 0.974, 0.2985, 0.9601], ["O", 0.9661, 0.4524, 0.4328], ["Y", 0.3895, 0.1154, 0.4739], ["Ba", 0.8418, 0.5388, 0.8134], ["O", 0.7254, 0.6894, 0.438], ["Ba", 0.5152, 0.588, 0.6118], ["O", 0.1655, 0.2139, 0.5904], ["Y", 0.3256, 0.2165, 0.8317], ["O", 0.7953, 0.2689, 0.4405], ["O", 0.3759, 0.2989, 0.4981], ["O", 0.4276, 0.9567, 0.4319], ["O", 0.7933, 0.1296, 0.6627], ["Ba", 0.1241, 0.4576, 0.6351], ["O", 0.9542, 0.8755, 0.8748], ["Y", 0.5236, 0.8816, 0.8424], ["O", 0.83, 0.2087, 0.5689], ["Y", 0.3299, 0.7411, 0.7746], ["O", 0.9996, 0.0463, 0.7963], ["O", 0.8751, 0.8643, 0.4119], ["O", 0.4918, 0.2325, 0.951], ["Y", 0.9992, 0.5064, 0.9437], ["N", 0.6075, 0.1216, 0.422], ["O", 0.3672, 0.3768, 0.4075], ["Ba", 0.8097, 0.5893, 0.6723], ["O", 0.8399, 0.1523, 0.8645], ["O", 0.9474, 0.9654, 0.5205], ["O", 0.3956, 0.4429, 0.5676], ["O", 0.4329, 0.0913, 0.7063], ["O", 0.3487, 0.3833, 0.8664], ["Y", 0.7572, 0.4823, 0.4526], ["O", 0.1644, 0.3193, 0.8007], ["Ba", 0.8403, 0.0785, 0.7371], ["Y", 0.0063, 0.1022, 0.5657], ["Y", 0.1177, 0.9118, 0.4893], ["O", 0.7878, 0.7603, 0.6235], ["O", 0.4743, 0.8154, 0.9623], ["Y", 0.0073, 0.235, 0.4506], ["O", 0.69, 0.4056, 0.8552], ["Ba", 0.1882, 0.0886, 0.7281], ["O", 0.5097, 0.2526, 0.7928], ["O", 0.6243, 0.6383, 0.9859], ["O", 0.7019, 0.5814, 0.747], ["O", 0.2088, 0.2255, 0.4339], ["N", 0.0315, 0.2664, 0.5114], ["Ba", 0.1808, 0.537, 0.8454], ["O", 0.6792, 0.0332, 0.7974], ["O", 0.1359, 0.6742, 0.784], ["O", 0.2824, 0.9902, 0.954], ["O", 0.6262, 0.9109, 0.8966], ["O", 0.8448, 0.2941, 0.7889], ["Ba", 0.9177, 0.7702, 0.5637], ["Y", 0.6964, 0.2289, 0.8236], ["Ba", 0.5477, 0.4131, 0.7304], ["O", 0.7956, 0.5059, 0.9578], ["Ba", 0.5013, 0.5267, 0.8348], ["O", 0.2238, 0.7795, 0.4461], ["Y", 0.4926, 0.0644, 0.7651], ["Ba", 0.1769, 0.9306, 0.8411], ["Y", 0.0425, 0.7736, 0.7357], ["Ba", 0.7765, 0.7473, 0.9121], ["Ba", 0.2681, 0.7483, 0.9335]]}, "definitions": "The barrier for holes is the channel's valence edge less the insulator's, and that for electrons is the insulator's conduction edge less the channel's. By our own rule, the glass's valence edge passes over one filled level for every 20 anions, which in oxides usually puts it 0.2 to 0.7 eV under the highest, and with nitrogen can put it further. Its conduction edge passes over up to as many empty levels that are spread over fewer than ten atoms.", "run_times": ["r²SCAN and HSE06 on the channel's crystal in our DFT code (8 atoms): 26 s on 16 vCPUs (Intel Xeon).", "melt, quench and vibrations of the glass with PET-MAD, 6 runs (92 atoms): 1,623 to 1,756 s each on 4 vCPUs (AMD EPYC).", "r²SCAN relaxation of the glass in our DFT code, 6 runs (92 atoms): 208 to 946 s each on 16 vCPUs (AMD EPYC, Intel Xeon).", "levels of the glass in our DFT code, once with HSE06 and twice with dielectric-dependent PBE0, 6 runs (92 atoms): 275 to 505 s each on 16 vCPUs (AMD EPYC, Intel Xeon).", "melt and quench of the insulator on the channel with PET-MAD, 10 runs (204 atoms): 777 to 1,339 s each on 16 vCPUs (AMD EPYC).", "r²SCAN relaxation of the stack in our DFT code, 10 runs (204 atoms): 144 to 577 s each on 16 vCPUs (AMD EPYC, Intel Xeon)."]}